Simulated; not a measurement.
{"formula": "Hf2ZrZn", "space_group": "P4mm", "property": "orbital make-up of the electronic states", "method": {"name": "r²SCAN, with Löwdin's projections of the states", "program": "our DFT code", "known_error": "In our tests on 61 crystals, our DFT code and VASP agreed within 0.05 eV on a centre and 1 point on a share nine times in ten, but another choice of orbitals often changes a share by 10 to 60% of itself, and typically moves a centre by 0.1 eV, or by 0.3 for an early metal's d and 0.7 for a metal's p."}, "notes": ["Our DFT code projects the states on free atoms' orbitals, made orthogonal by Löwdin's method, and our own script averages over energy, so counts and shares are approximate.", "A shell's centre is the mean energy of the middle 80% of its filled states, over all its element's atoms, and its marks are the means around their 10% and 90% points. Its count includes its share of the bonds, so a formally empty shell has one too.", "In our tests against measurement (in arXiv:1505.05245 and arXiv:2007.11150), r²SCAN put the d states of Zn and Cd 1.6 to 3.2 eV too high.", "Energies are from the Fermi level, and states are counted down to −17 eV. A shell may have gaps between its marks, so its centre is a mean and needn't be a level. Weight in a distant band can pull a mark far out, and the centre too.", "Densities of states are of both spins, and are converged to about 5%, except beside narrow peaks and in dips. Those at the Fermi level are averaged over about 0.1 eV, so beside a steep edge they take in its tail.", "The rest of the states lies in shells that aren't named, such as most elements' outer s, or in no orbital, as between the atoms. Most metals' empty p shells aren't projected on, so their neighbours' counts and shares take in part of that weight.", "These states are calculated without spin–orbit coupling, which would split Hf 5d."], "structure": {"cell": {"a": 3.193, "c": 8.044}, "sites": [["Hf", "1a", 0, 0, 0], ["Hf", "1b", 0.5, 0.5, 0.2655], ["Zr", "1a", 0, 0, 0.5448], ["Zn", "1b", 0.5, 0.5, 0.7765]], "relaxed_in": "r²SCAN", "starting_structure": "a calculated one from the Open Quantum Materials Database"}, "values": {"filled_shells": {"Hf 5d": {"electrons_per_atom": 3.1, "centre_eV": -1.64, "lower_mark_eV": -3.7, "upper_mark_eV": -0.4}, "Zr 4d": {"electrons_per_atom": 3.3, "centre_eV": -1.49, "lower_mark_eV": -3.8, "upper_mark_eV": -0.3}, "Zn 3d": {"electrons_per_atom": 9.9, "centre_eV": -7.35, "lower_mark_eV": -7.5, "upper_mark_eV": -7.2}}, "states_at_the_fermi_level_per_eV_per_atom": 0.9, "mean_states_per_eV_per_atom_in_ranges_from_the_fermi_level": {"−1.5 to 0 eV": 0.97, "−0.3 to 0 eV": 0.85, "0 to 0.3 eV": 0.91, "0 to 1.5 eV": 0.79}, "shares_at_the_fermi_level_percent": {"Hf 5d": 45, "Zr 4d": 35, "the rest": 19}, "states_at_the_fermi_level_per_eV_per_atom_of_its_element": {"Hf 5d": 0.81, "Zr 4d": 1.26, "Zn 3d": 0.014}}, "ground_state": {"method": "r²SCAN", "program": "our DFT code", "energy_above_hull_meV_per_atom": 32, "magnetic_order": "none"}, "notes_on_the_results": {"notes": ["Within 1.5 eV of the Fermi level the density of states, per eV and atom and averaged over about 0.1 eV, is highest (1.25) at the upper end of that range. Within 1.5 eV of the Fermi level it is lowest (0.67) at +0.65 eV."]}, "run_times": {"this_property": ["Our DFT code, r²SCAN single point with density of states (4 atoms, 605 k-points, 3,528-point k-mesh for the density of states): 51 s on 4 vCPUs (AMD EPYC)."]}}